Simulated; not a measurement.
{"formula": "FeNi4Pt3", "space_group": "Immm", "property": "relaxed structure and formation energy", "method": {"name": "r²SCAN", "program": "dft", "known_error": "On magnetic metals in our tests, it missed measured formation enthalpies by 0.08 eV per atom and volumes by 2% on average. Its competing phases and elements may have used any of our builds. Put on one zero, their energies agreed within 0.13 meV per atom in nine of ten, but about one magnetic run in fifty ended in another state."}, "notes": ["A learned potential took the relaxation's first steps, and DFT finished it. No distortion of lower symmetry was looked for, except any that an order of spins or orbitals brings, so the crystal may be unstable against one.", "The values with spin–orbit coupling rest on a further run, with no atom moved and the spins started along c. All the others leave it out.", "The hull is built from a list of measured and predicted phases of these elements, in the same method. Most of those were relaxed by a learned potential and then loosely by DFT, which in a few left the potential's cell as it was.", "In our tests the cohesive energies of 22 transition metals missed by 0.4 eV per atom on average, and a compound carries its elements' errors in proportion.", "The states at the Fermi level are averaged over about 0.1 eV.", "A label such as Ni1 counts that element's sites, in the structure's order.", "The formation energy is relative to ferromagnetic bcc Fe, ferromagnetic fcc Ni and fcc Pt.", "Our list of phases has no other structure of this formula, so none was compared.", "r²SCAN puts the magnetic metals Cr, Fe and Co too low in energy beside many of their compounds, so one that has been made can seem unstable, most of all where that element is among its competing phases. In our tests, the formation energies of CoSb, Co₂P, Zr₂Co, HfCo₂, FeGe, FeSi and Cr₃Si lay about 0.1 to 0.2 eV per atom above measured ones, but those of Pt's alloys with Cr or Fe (CrPt₃, FePt, FePt₃ and Fe₃Pt) lay about as far below.", "r²SCAN can give a metal moments that are too large, or that the real one lacks, and can choose the wrong order."], "structure": {"cell": {"a": 3.629, "b": 3.774, "c": 14.84}, "sites": [["Fe", "2a", 0, 0, 0], ["Ni", "4i", 0, 0, 0.2527], ["Ni", "4j", 0.5, 0, 0.3704], ["Pt", "2c", 0.5, 0.5, 0], ["Pt", "4j", 0.5, 0, 0.1309]], "relaxed_in": "r²SCAN", "before_relaxation": {"source": "a calculated one from the Alexandria database", "space_group": "Immm", "cell": {"a": 3.667, "b": 3.801, "c": 14.954}, "sites": [["Fe", "2a", 0, 0, 0], ["Ni", "4i", 0, 0, 0.2525], ["Ni", "4j", 0.5, 0, 0.3717], ["Pt", "2c", 0.5, 0.5, 0], ["Pt", "4j", 0.5, 0, 0.1305]]}}, "values": {"formation_energy_eV_per_atom": -0.18, "energy_above_hull_meV_per_atom": 17, "cohesive_energy_eV_per_atom": 5.22, "band_gap_eV": 0.0, "states_at_fermi_level_per_eV_per_atom": 0.82, "unenhanced_sommerfeld_coefficient_mJ_per_K2_per_mol_of_atoms": 1.92, "density_g_per_cm3": 14.31, "volume_Å3_per_atom": 12.7, "magnetic_order": "ferromagnetic", "kind_of_order_is_decided_in_this_method": true, "net_moment_μB_per_formula_unit": 7.69, "formation_energy_with_spin_orbit_eV_per_atom": -0.172, "band_gap_with_spin_orbit_eV": 0.0, "states_at_fermi_level_with_spin_orbit_per_eV_per_atom": 0.82, "dimensions_of_bonding": 3, "is_polar": false, "nearest_neighbours_Å": {"Ni–Ni": 2.52, "Ni–Pt": 2.56, "Fe–Pt": 2.62}, "neighbours": {"Fe": "8 Pt (4 at 2.62 and 4 at 2.66 Å) and 4 Ni at 2.69 Å [cuboctahedron]", "Ni1": "8 Ni (2 at 2.52, 4 at 2.62 and 2 at 2.63 Å) and 4 Pt at 2.56 Å [cuboctahedron]", "Ni2": "4 Ni (2 at 2.52 and 2 at 2.63 Å), 6 Pt (4 at 2.62 and 2 at 2.64 Å) and 2 Fe at 2.69 Å [cuboctahedron]", "Pt1": "4 Fe at 2.62 Å, 4 Ni at 2.64 Å and 4 Pt at 2.71 Å [cuboctahedron]", "Pt2": "8 Ni (4 at 2.56 and 4 at 2.62 Å), 2 Fe at 2.66 Å and 2 Pt at 2.71 Å [cuboctahedron]"}, "shortest_distances_of_other_pairs_Å": {"Fe–Fe": 3.63}, "lowest_mixture_of_other_formulas": [{"formula": "Ni3Pt", "space_group": "Pm-3m", "share_of_atoms": 0.5, "formation_energy_eV_per_atom": -0.09, "structure_is_from": "the Materials Project"}, {"formula": "FeNiPt2", "space_group": "P4/mmm", "share_of_atoms": 0.5, "formation_energy_eV_per_atom": -0.305, "structure_is_from": "the Materials Project"}], "energy_above_that_mixture_meV_per_atom": 17}, "run_times": {"relaxation_and_ground_state": ["The learned potential PET-OMat, first guess at the structure, which DFT may not use (8 atoms): 14 s on 4 vCPUs (AMD EPYC).", "r²SCAN single point, 5 runs (8 atoms): from 12 s (100 k-points, spin-polarised) to 24 s (576 k-points, spin-polarised, light settings) on 4 vCPUs (AMD EPYC), summing to 96 s.", "r²SCAN single point, 6 runs (spin-polarised): from 14 s (16 atoms, 256 k-points, light settings) to 47 s (32 atoms, 128 k-points, light settings) on 16 vCPUs (AMD EPYC), summing to 2.7 min.", "r²SCAN relaxation, 4 runs (spin-polarised): from 21 s (8 atoms, 384 k-points, 6 steps) to 49 s (16 atoms, 200 k-points, 5 steps) on 16 vCPUs (AMD EPYC), summing to 2.0 min.", "r²SCAN single point (16 atoms, 256 k-points, spin-polarised, light settings): 43 s on 16 vCPUs (AMD EPYC).", "r²SCAN single point with band energies (8 atoms, 1,125 k-points, bands at 327 k-points, spin-polarised): 29 s on 16 vCPUs (AMD EPYC).", "r²SCAN single point with density of states (8 atoms, 243 k-points, 1,944-point k-mesh for the density of states, spin-polarised): 18 s on 16 vCPUs (AMD EPYC).", "r²SCAN+SOC single point with density of states (8 atoms, 243 k-points, 1,944-point k-mesh for the density of states): 40 s on 16 vCPUs (AMD EPYC).", "Together these used 2.0 vCPU-hours."]}}